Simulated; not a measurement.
{"formula": "RuSb2", "space_group": "Pnnm", "property": "relaxed structure and ground state", "method": {"name": "B3LYP", "program": "dft", "in_general": "The crystal is relaxed with density functional theory in a plane-wave PAW code, using B3LYP, a hybrid functional that was fitted to molecules, with a fifth of exact exchange, with spin. DFT starts from a learned potential's guess (PET-MAD or PET-OMat) where that lies near the starting structure, and from the starting structure too where the guess goes far. A few collinear magnetic orders are tried wherever a moment survives, and the relaxation keeps the starting symmetry unless such an order lowers it. All this is at 0 K, for perfectly ordered crystals, without zero-point energy, spin–orbit coupling, a Hubbard U or long-range dispersion forces. Here r²SCAN relaxes each crystal first and searches its magnetic orders. B3LYP then relaxes it again on a coarser k-mesh, and its energy is corrected to the usual mesh by the change that r²SCAN shows between the two. In HSE06, where we tested it, that leaves an error of about 2 meV per atom in an insulator, and up to 20 in a metal. Where both functionals give a crystal no moments and a gap of over 0.15 eV, and r²SCAN shows that the coarser mesh displaces its structure, that is corrected in the same way."}, "values": {"volume_Å3_per_atom": 22.26, "density_g_per_cm3": 8.57, "band_gap_eV": 0.95, "least_direct_gap_eV": 1.3, "magnetic_order": "none"}, "structure": {"cell": {"a": 6.019, "b": 6.796, "c": 3.266}, "sites": [["Ru", "2a", 0, 0, 0], ["Sb", "4g", 0.1828, 0.3602, 0]], "relaxed_in": "B3LYP", "starting_structure": "a measured one from the Crystallography Open Database", "before_relaxation": {"space_group": "Pnnm", "cell": {"a": 5.951, "b": 6.674, "c": 3.179}, "sites": [["Ru", "2a", 0, 0, 0], ["Sb", "4g", 0.1812, 0.359, 0]]}}, "measured": ["Measured at an unlisted temperature: a = 5.951 Å, b = 6.674 Å and c = 3.179 Å (Acta Chemica Scandinavica A 31, 253, 1977; COD 9009915). The relaxed volume is 5.8% larger. In the measured cell, the relaxed fractional coordinates put every atom within 0.02 Å of its measured place."], "notes_on_the_results": {"notes": ["Relaxed RuSb₂: space group Pnnm, 6 atoms in the primitive cell, 22.26 Å³ per atom, 8.57 g/cm³", "Neighbours: Ru has 6 Sb (2 at 2.68 and 4 at 2.69 Å) and 2 Ru at 3.27 Å. Sb has 3 Ru (1 at 2.68 and 2 at 2.69 Å) and 1 Sb at 2.91 Å.", "Elemental Sb couldn't be calculated in B3LYP, so there is no formation energy.", "Magnetism: no moments. No lower state with moments came from a search in r²SCAN, or from a start with high spins in B3LYP.", "r²SCAN had relaxed the crystal to 21.50 Å³ per atom.", "Band gap (B3LYP): 0.95 eV, indirect, from the zone-boundary point k = (0.5, 0.5, 0.5) to a point near k = (0, 0, 0.29). The least direct gap is 1.30 eV, at a point near k = (0, 0.3, 0.26). On this structure r²SCAN's gap is 0.17 eV, and its least direct gap is 0.59 eV. Here k is in the reciprocal axes of the conventional cell."]}, "run_times": {"this_calculation": ["r²SCAN single point, 5 runs (6 atoms): from 3 s (72 k-points) to 11 s (72 k-points, spin-polarised) on 4 vCPUs (AMD EPYC), summing to 35 s.", "r²SCAN relaxation (6 atoms, 160 k-points, 6 steps): 28 s on 4 vCPUs (AMD EPYC).", "B3LYP single point, 4 runs (6 atoms): from 17 s (72 k-points) to 95 s (72 k-points, spin-polarised) on 16 vCPUs, summing to 3.7 min.", "B3LYP relaxation (6 atoms, 72 k-points, 6 steps): 96 s on 16 vCPUs (AMD EPYC).", "r²SCAN single point with band energies, 5 runs (6 atoms, 168 k-points): from 5 s (bands at 10 k-points) to 11 s (bands at 32 k-points) on 4 vCPUs, summing to 37 s.", "B3LYP single point with band energies (6 atoms, 108 k-points, bands at 8 k-points): 50 s on 16 vCPUs (AMD EPYC).", "Together these used 1.7 vCPU-hours."]}}